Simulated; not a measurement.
{"formula": "Gd7Pd3", "space_group": "P6_3mc", "property": "Bader charges", "method": {"name": "r²SCAN, with Bader's analysis of the density", "program": "our DFT code", "known_error": "In our tests on over 100 crystals, our DFT code's and VASP's mean charges of an element differed by 0.01 e in the median, and by about 0.3 e at most, in perchlorates, where our DFT code's match a calculation with all the electrons."}, "notes": ["Sites are numbered by element in the order of the structure's list, and are given only where an element's atoms differ by 0.05 e or more.", "A Bader charge is not an oxidation state: in a salt it's usually smaller, and in an alloy it also counts how the atoms share the space.", "Our own script averages the atoms' charges, and gives any maximum of the density on a bond between two like atoms of a non-metal or metalloid to those atoms.", "Electrons between the atoms, as in an electride, count as an atom's unless the density has a maximum there.", "The remaining notes are on the crystal's structure and ground state.", "r²SCAN can choose the wrong magnetic order in a metal."], "values": {"mean_charges_e": {"Gd": 0.93, "Pd": -2.17}, "charges_of_unlike_sites_e": {"Gd1": 0.89, "Gd2": 1.05, "Gd3": 0.82}, "mean_basin_volumes_Å3": {"Gd": 25.2, "Pd": 33.4}}, "structure": {"cell": {"a": 10.028, "c": 6.357}, "sites": [["Gd", "2b", "1/3", "2/3", 0], ["Gd", "6c", 0.1283, 0.8717, 0.1899], ["Gd", "6c", 0.4602, 0.5398, 0.5024], ["Pd", "6c", 0.1885, 0.8115, 0.7605]], "relaxed_in": "r²SCAN", "starting_structure": "a measured one from the Crystallography Open Database"}, "ground_state": {"method": "r²SCAN", "program": "our DFT code", "energy_above_hull_meV_per_atom": 0, "magnetic_order": "ferromagnetic"}, "run_times": {"this_property": ["Our DFT code, r²SCAN single point with Bader charges (20 atoms, 288 k-points, spin-polarised): 5.1 min on 16 vCPUs (AMD EPYC)."]}}